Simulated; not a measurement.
{"material": "amorphous Al₇₃Hf₂₇ oxynitride with 47% N", "nominal_atomic_percent": {"Al": 31.41, "Hf": 11.62, "N": 26.78, "O": 30.19}, "how_its_cells_were_made": "The learned potential PET-MAD-S 1.6 cooled 6 melts of about 100 atoms (starting temperature 3900 to 4400 K) at 86 to 96 K/ps, with its pressure corrected to DFT's, to 45% of their starting temperature, and then to 300 K in a few ps. VASP, in r²SCAN+rVV10 without spin, then relaxed each glass's atoms and volume at 0 K. Springs kept the hot anions from pairing. So fast a quench leaves more disorder than a real glass has, and the composition may really crystallise or unmix.", "cell": "Number 2 of 6. One cell's values scatter about the glass's.", "atoms_in_the_cell": {"Al": 33, "Hf": 11, "N": 27, "O": 31}, "structure": {"method": "A learned potential's quench, last relaxed in r²SCAN+rVV10 by our DFT code.", "cubic_cell_side_angstrom": 10.511, "positions_angstrom": {"Al": [[3.37, 4.14, 5.47], [3.55, 4.6, 0.38], [0.24, 7.3, 7.75], [4.07, 1.64, 0.12], [3.39, 3.22, 2.52], [1.87, 10.26, 0.28], [3.66, 0.22, 4.1], [6.61, 0.45, 4.25], [7.34, 7.12, 1.57], [8.07, 6.3, 7.24], [3.21, 0.79, 7.23], [6.42, 1.35, 1.88], [5.73, 10.31, 6.91], [2.26, 5.68, 8.22], [9.57, 1.46, 6.04], [6.0, 6.31, 9.76], [0.8, 1.8, 3.13], [1.25, 2.71, 5.76], [0.08, 8.06, 0.29], [2.96, 7.38, 0.76], [4.03, 8.2, 8.95], [5.08, 6.22, 6.49], [9.96, 3.98, 8.16], [0.27, 10.09, 8.17], [8.59, 9.16, 5.94], [7.68, 6.15, 4.32], [5.8, 8.4, 4.38], [1.74, 2.27, 9.58], [10.39, 7.39, 4.93], [6.36, 3.9, 0.56], [5.72, 3.67, 4.32], [2.92, 7.75, 3.82], [0.91, 10.08, 5.13]], "Hf": [[5.02, 9.19, 1.35], [2.85, 8.53, 6.49], [6.8, 0.91, 9.32], [4.32, 3.4, 8.06], [9.39, 9.61, 2.42], [8.2, 2.9, 3.37], [8.07, 8.55, 9.6], [7.15, 3.0, 6.92], [0.74, 4.9, 0.1], [0.59, 5.1, 3.16], [9.33, 1.82, 0.18]], "N": [[9.2, 7.55, 6.6], [2.13, 4.4, 1.7], [7.99, 1.99, 5.36], [2.67, 4.2, 9.34], [7.23, 4.5, 3.77], [10.23, 8.56, 9.06], [2.4, 9.42, 4.35], [8.93, 8.03, 1.08], [0.4, 5.55, 8.41], [0.07, 3.13, 9.77], [3.38, 1.67, 8.87], [6.81, 9.62, 5.54], [3.34, 9.08, 0.03], [7.02, 7.52, 3.31], [1.66, 10.27, 6.94], [5.8, 1.62, 7.69], [9.87, 9.16, 4.42], [6.01, 2.05, 3.52], [5.16, 9.93, 3.32], [6.3, 8.06, 0.25], [5.39, 4.0, 6.18], [4.3, 7.46, 5.23], [5.51, 0.58, 0.49], [7.62, 2.61, 1.1], [2.5, 7.48, 8.25], [0.48, 1.31, 4.86], [4.61, 3.23, 1.04]], "O": [[9.97, 5.22, 1.5], [0.74, 9.37, 1.3], [7.65, 6.68, 8.9], [4.3, 9.54, 7.77], [4.08, 4.15, 3.86], [2.88, 2.6, 6.45], [5.17, 6.9, 8.22], [10.21, 1.07, 1.92], [10.22, 3.24, 3.27], [1.36, 6.89, 3.67], [5.78, 4.26, 9.31], [6.92, 9.72, 8.32], [10.48, 2.75, 6.97], [1.64, 4.18, 4.88], [3.72, 7.68, 2.28], [3.41, 5.2, 6.91], [2.4, 1.42, 0.71], [1.15, 7.48, 6.15], [6.8, 5.57, 0.79], [6.83, 6.36, 5.97], [8.46, 4.56, 7.37], [9.5, 6.0, 4.27], [0.77, 0.61, 9.54], [4.27, 0.43, 5.78], [1.35, 6.87, 0.42], [8.22, 2.26, 8.76], [2.68, 1.73, 3.29], [4.15, 6.23, 0.07], [9.43, 10.47, 6.97], [8.46, 0.04, 10.33], [7.74, 0.29, 2.75]]}}, "density": {"method": "The volume that VASP's r²SCAN+rVV10 gave after the learned potential's quench.", "known_error": "It was 4% from the measured density (root mean square) in 45 oxide glasses and dense films.", "g_per_cm3": 5.33}, "thermal_conductivity": {"method": "Calculated by the harmonic theory of Allen and Feldman, in r²SCAN+rVV10 without spin, by our plane-wave PAW DFT code. That relaxed the cell's atoms again at its volume, to 0.003 eV/Å, and found its force constants by perturbation theory, at 500 eV and Γ. They were interpolated to 4×4×4 wavevectors, with the long-ranged forces of the Born charges. A mode's diffusivity sums its couplings to the others by the heat flux, and we gave that sum's delta function a Gaussian's standard deviation of 1.4 meV, which is four spacings of the lower half of the modes. The modes have Bose–Einstein statistics, and the structure is frozen at every temperature. Anharmonicity, the long free paths of sound waves, any electrons' heat and a film's interfaces are left out.", "known_error": "It usually reads low, and it failed its check on films. For about 55 bulk oxide glasses at room temperature, it gave a median 0.8 of the measured value, and 0.65 to 1.1 for eight in ten. About a quarter of those were measured as diffusivities, which we multiplied by our own heat capacities. For 19 oxide and nitride films the median was 0.8 too, but that range was 0.5 to 1.6, and it predicted the changes between one laboratory's films no better than assuming none. In–Zn and In–Ga–Zn oxides read 0.45 to 0.75, and no oxide of Hf or Zr could be checked. Other temperatures are nearly unchecked, and the cold values can be much lower still, as Si₃N₄'s was at 100 K.", "at_300_k_w_per_m_k": 1.03, "along_x_y_and_z_at_300_k_w_per_m_k": [1.03, 1.04, 1.03], "by_temperature_w_per_m_k": {"100 K": 0.385, "150 K": 0.611, "200 K": 0.792, "250 K": 0.929, "300 K": 1.03, "400 K": 1.17, "500 K": 1.24, "600 K": 1.29}}, "dielectric_response": {"method": "Perturbation theory in r²SCAN+rVV10 by our DFT code, on a shifted 2×2×2 mesh, with the ions' part from the harmonic modes at Γ. One soft mode can dominate that part in a cell.", "known_error": "These weren't themselves checked against measurements. In 356 oxide cells both constants were a median 2% above those of a method in VASP, whose static constant erred by about 25% against measured oxides. That one was 1.6 to 1.8 times too high for five of nine films with much La or Zr, and only 0.4 to 0.6 of the four highest measured constants, those of Nb₂O₅, SrTa₂O₆, LaLuO₃ and a bismuth borate.", "electronic_dielectric_constant": 4.22, "static_dielectric_constant": 14.4, "mean_born_charges_e": {"Al": 2.78, "Hf": 4.46, "N": -2.63, "O": -2.26}}, "run_times": ["r²SCAN+rVV10 relaxation, perturbation theory with a field and Allen–Feldman sums in our DFT code (102 atoms): 420 s on 16 vCPUs (AMD EPYC)."]}